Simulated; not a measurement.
{"formula": "KMgCl2F", "space_group": "P4/mmm", "property": "orbital make-up of the electronic states", "method": {"name": "r²SCAN, with Löwdin's projections of the states", "program": "our DFT code", "known_error": "In our tests on 61 crystals, our DFT code and VASP agreed within 0.05 eV on a centre and 1 point on a share nine times in ten, but another choice of orbitals often changes a share by 10 to 60% of itself, and typically moves a centre by 0.1 eV, or by 0.3 for an early metal's d and 0.7 for a metal's p."}, "notes": ["Our DFT code projects the states on free atoms' orbitals, made orthogonal by Löwdin's method, and our own script averages over energy, so counts and shares are approximate.", "A shell's centre is the mean energy of the middle 80% of its filled states, over all its element's atoms, and its marks are the means around their 10% and 90% points. Its count includes its share of the bonds, so a formally empty shell has one too.", "What a shell has below the lowest energy that is counted, as in the 2s bands of N, O and F, is left out, so its count can be short.", "Energies are from the valence-band top, and states are counted down to −12 eV, or −17 for K 3p. A shell may have gaps between its marks, so its centre is a mean and needn't be a level. Weight in a distant band can pull a mark far out, and the centre too.", "The shares of the highest filled and the lowest empty state are means over any states that are degenerate with them. Those within 0.3 eV can differ, since a flatter band nearby can outweigh that state.", "The remaining notes are on the crystal's structure and ground state.", "The gap of a halide in r²SCAN is typically 25 to 35% too narrow, by our tests."], "caution": "Some of these results are doubtful; see the notes after them.", "values": {"filled_shells": {"K 3p": {"electrons_per_atom": 6.0, "centre_eV": -11.05, "lower_mark_eV": -11.2, "upper_mark_eV": -11.0}, "Cl 3p": {"electrons_per_atom": 5.8, "centre_eV": -1.07, "lower_mark_eV": -2.5, "upper_mark_eV": -0.3}, "F 2p": {"electrons_per_atom": 5.9, "centre_eV": -2.59, "lower_mark_eV": -3.9, "upper_mark_eV": -1.1}}, "shares_within_0.3_eV_of_the_valence_band_top_percent": {"Cl 3p": 98, "F 2p": 1, "the rest": 1}, "shares_within_0.3_eV_of_the_conduction_band_bottom_percent": {"Cl 3p": 2, "the rest": 98}, "shares_of_the_highest_filled_state_percent": {"Cl 3p": 100}, "shares_of_the_lowest_empty_state_percent": {"the rest": 100}}, "structure": {"cell": {"a": 5.115, "c": 3.862}, "sites": [["K", "1a", 0, 0, 0], ["Mg", "1d", 0.5, 0.5, 0.5], ["Cl", "2e", 0, 0.5, 0.5], ["F", "1c", 0.5, 0.5, 0]], "relaxed_in": "r²SCAN", "starting_structure": "a calculated one from the Alexandria database"}, "ground_state": {"method": "r²SCAN", "program": "our DFT code", "energy_above_hull_meV_per_atom": 47, "magnetic_order": "none"}, "notes_on_the_results": {"notes": ["The highest energy at which K 3p holds most of the states is −10.91 eV, and the next band begins 6.35 eV above that.", "The rest of the states lies in shells that aren't named, such as most elements' outer s, or in no orbital, as between the atoms. At the conduction-band bottom it is so large that the named shells are a poor description. Most metals' empty p shells aren't projected on, so their neighbours' counts and shares take in part of that weight."]}, "run_times": {"this_property": ["Our DFT code, r²SCAN single point with density of states (5 atoms, 175 k-points, 1,694-point k-mesh for the density of states): 19 s on 4 vCPUs (Intel Xeon)."]}}